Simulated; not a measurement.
{"what": "Modifying a surface, as before an etch: added HF, on bare MgO(100)", "coverage": "8 HF molecules in the cell, which is 5.7 per nm², or 1/2 for each (1×1) cell of the unreconstructed face", "series": "The coverage changes, through 1, 4, 8, 12, 16 and 24 in the cell.", "method": "Plane-wave PAW DFT in our DFT code, with a smooth cutoff centred on 570 eV, a Γ-centred 2×2 mesh, a dipole correction, and Gaussian smearing of 0.02 eV, extrapolated to zero. Slabs and gases were relaxed in r²SCAN+rVV10. RPBE, rev-vdW-DF2 and HSE06 are single points on the r²SCAN+rVV10 structures and lattice, and of those only rev-vdW-DF2 has dispersion. The cell keeps the untreated lattice, so a modified layer can be strained. Energies have no zero-point, thermal or spin–orbit terms, and none is a barrier. Each slab's energy had a search for lower electronic states, spin-polarised ones included (a lighter one in HSE06). Each gas is the lowest of a few shapes, in each functional's own lowest spin, which needn't be the measured ground state.", "starting_surface": "Mg₄₈O₄₈, over 140.8 Å². The slab was cut from the bulk crystal, with 3 planes, of which the lowest is held. Its back is bare and relaxed.", "search": "Basin hopping with short anneals, on the learned potentials PET-MAD-XS and PET-MAD-S (1.6), which have no spin, tried 28,868 structures, with the added atoms on the surface, in its bonds and beneath it. From the lowest, 200 more were tried on another learned potential. The lowest structures at a neighbouring coverage (after a further search) and with other added elements were also tried here, first on a learned potential. The surface's own atoms could move, but none was added or lost. A structure didn't count if a molecule had come off (but for a hydride that hydrogen bonds hold), if two like added atoms had bonded, if one lay among the held atoms, or if it stood over 6 Å above the starting top. DFT calculated 17 of them and relaxed 3, with PET-MAD-S choosing the optimiser's steps. The lowest in this cell needn't be the real surface's form, nor one that it can reach.", "known_errors": "This surface's values haven't been checked against measurements. On elemental metals, r²SCAN+rVV10 overbound 14 measured adatoms by a mean 12% of their bonds (0.41 eV), and RPBE erred by 5%. Against nine measured enthalpies of reactions among main-group gases, the bare electronic energies were off by a mean 2% (0.16 eV) in r²SCAN+rVV10, 8% in RPBE, 5% in rev-vdW-DF2 and 2% in HSE06. Against four of tungsten's fluorides, which also lack spin–orbit coupling, r²SCAN+rVV10 overbound by a mean 7% (0.9 eV). Removal energies haven't been checked against measurements, and aren't etch rates. They can jump by several eV between coverages, with how well the hole heals. Of about 1,600 whose remaining atoms another calculation also reached, a fifth were over 10% lower with the rest in its lowest known form. RPBE's removal energies can be far below the others'. In one test each on Si, TiN and HfO₂, relaxing the slabs in RPBE at its own volume raised them by 1, 5 and 19% (up to 0.65 eV), which closed under a fifth of that difference. A second search, twice as hard and from another seed, ended over 0.05 eV a cell above or below the first in 3 of 78 plain overlayers, and in 33 of 76 rebuilt layers. Those 33 differed by a median 3% of the mean reaction energy (0.04 eV), and four by over 10%. On the same structures and one k-point, VASP differed from our DFT code by a mean 0.7% in both 173 reaction energies (0.01 eV) and 100 removal energies (0.03 eV). Lower structures can still have been missed. A rebuilt layer's shift of levels depends on the structure that its search ended in, which all the methods share. In 76 such layers a second search moved it by a mean 22% (0.24 eV) in r²SCAN+rVV10, and by up to 2 eV, with a change of sign. It moved 78 plain overlayers' shifts by a mean 4%, and seven of those by 0.05 to 0.5 eV.", "lowest_structure_in_r²SCAN+rVV10": "Back bonds broken in the cell: 22. Added atoms that lie beneath a neighbour, other than H on N, O or a halogen: 0. Atoms other than H, N, O, S and halogens that lie over 1.2 Å from the starting places that they best match: 4 Mg (up to 5.1 Å; 4 lifted by over 1.5 Å, and at most 2.1). Still whole: 0 of the 8 HF. New bonds among the surface's own atoms: 6 Mg–O.", "reaction_energies_eV (negative is downhill)": [{"reaction": "HF(g) → HF(surface, split or whole)", "mean_from_the_starting_surface": {"r²SCAN+rVV10": -1.98, "RPBE": -1.44, "rev-vdW-DF2": -1.75, "HSE06": -1.78}, "methods_on_its_sign": "they agree", "mean_from_4_to_8_in_the_cell": {"r²SCAN+rVV10": -2.35, "RPBE": -1.8, "rev-vdW-DF2": -2.09, "HSE06": -2.16}}], "taking_off_an_atom": {"about": "The energy to take one atom of the surface into the gas, alone or with ligands from within 5 Å. PET-MAD-S ranked up to 12 unlike atoms that have enough within that reach, mostly with only their own and the nearest others, and DFT relaxed what the easiest of those left behind. That had no further search, so each value is an upper bound on its reaction's energy in this cell. A lone atom was taken from a modified site. Bonds and moves are net changes, since a like atom can drop into the hole. Only these products were tried.", "from_this_surface": [{"leaves_as": "MgF₂(g)", "its_unpaired_electrons_in_r²SCAN+rVV10": 0, "energy_eV": {"r²SCAN+rVV10": 6.65, "RPBE": 4.53, "rev-vdW-DF2": 5.82, "HSE06": 5.74}, "methods_on_the_sign": "they agree", "bonds_cut": {"Mg–O": 3, "Mg–F": 5}, "its_ligands": "It had 2 of its 2 ligands already.", "atoms_tried": 5, "largest_move_of_the_rest_Å": 0.51}, {"leaves_as": "H₂O(g)", "its_unpaired_electrons_in_r²SCAN+rVV10": 0, "energy_eV": {"r²SCAN+rVV10": 3.88, "RPBE": 2.78, "rev-vdW-DF2": 3.45, "HSE06": 3.45}, "methods_on_the_sign": "they agree", "bonds_cut": {"Mg–O": 3, "O–H": 1}, "net_bonds_gained_by_the_rest": {"Mg–F": -1}, "its_ligands": "It had 1 of its 2 ligands, and took 1 from other atoms.", "atoms_tried": 4, "largest_move_of_the_rest_Å": 1.78}]}, "the_modified_layer": {"about": "All in r²SCAN+rVV10, as means over each group. For the surface's own atoms, two numbers are the values before and after the modification. Bonds are judged by distance. A back bond joins two of the starting surface's atoms, other than H and terminal groups, and counts as broken once it's 25% longer or another atom has gone into it. ICOHP (more negative for a stronger covalent bond, and not a bond energy) and the bond order ICOBI come from our DFT code's own, still provisional projection, and compare only between bonds of the same elements. Bader's charges are left out where their basins are in doubt. Löwdin's depend on the projection, and show only trends. An H on an anion can lie near enough to Mg to count as bonded to it, here and in the removals, which is only a contact.", "added_atoms": [{"atoms": "8 F, bonded to 3 Mg", "height_over_those_Å": 0.71, "Bader_charge_e": -0.92, "Löwdin_charge_e": -0.78, "F–Mg": {"length_Å": 2.014, "range_Å": [1.95, 2.16], "ICOHP_eV": -1.2, "ICOBI": 0.1}}, {"atoms": "8 H, bonded to 1 O", "height_over_those_Å": 0.32, "Bader_charge_e": 0.59, "Löwdin_charge_e": 0.41, "H–O": {"length_Å": 0.958, "ICOHP_eV": -9.5, "ICOBI": 0.8}}], "lowest_and_highest_added_atom_over_the_starting_top_Å": [-0.04, 2.6], "mean_distance_to_the_nearest_like_added_atom_Å": {"H": 3.78, "F": 3.2}, "the_surface's_atoms": [{"atoms": "6 Mg, bonded to 1 F of the added atoms", "rise_Å": 0.01, "Bader_charge_e": [1.74, 1.75], "change_of_Löwdin_charge_e": 0.02, "back_bonds_an_atom": {"before": 5.7, "kept": 5.0, "broken": 0.7}, "kept_back_bonds": {"to": "O", "length_Å": [2.1, 2.101], "ICOHP_eV": [-1.4, -1.42], "ICOBI": [0.151, 0.15]}}, {"atoms": "2 Mg, bonded to 2 F of the added atoms", "rise_Å": 0.01, "Bader_charge_e": [1.74, 1.76], "change_of_Löwdin_charge_e": 0.02, "back_bonds_an_atom": {"before": 5.0, "kept": 4.0, "broken": 1.0}, "kept_back_bonds": {"to": "O", "length_Å": [2.094, 2.109], "ICOHP_eV": [-1.36, -1.36], "ICOBI": [0.159, 0.141]}}, {"atoms": "4 lifted Mg, bonded to 2 F of the added atoms", "rise_Å": 2.08, "Bader_charge_e": [1.74, 1.76], "change_of_Löwdin_charge_e": 0.06, "back_bonds_an_atom": {"before": 5.0, "kept": 2.0, "broken": 3.0, "new": {"O": 1.0}}, "kept_back_bonds": {"to": "O", "length_Å": [2.098, 1.972], "ICOHP_eV": [-1.41, -1.57], "ICOBI": [0.17, 0.168]}}, {"atoms": "2 Mg, bonded to 3 F of the added atoms", "rise_Å": 0.0, "Bader_charge_e": [1.74, 1.76], "change_of_Löwdin_charge_e": 0.03, "back_bonds_an_atom": {"before": 5.0, "kept": 3.0, "broken": 2.0}, "kept_back_bonds": {"to": "O", "length_Å": [2.092, 2.083], "ICOHP_eV": [-1.34, -1.37], "ICOBI": [0.156, 0.145]}}, {"atoms": "4 O, bonded to 1 H of the added atoms", "rise_Å": 0.05, "Bader_charge_e": [-1.74, -1.48], "change_of_Löwdin_charge_e": 0.31, "back_bonds_an_atom": {"before": 5.0, "kept": 3.0, "broken": 2.0}, "kept_back_bonds": {"to": "Mg", "length_Å": [2.106, 2.049], "ICOHP_eV": [-1.47, -1.43], "ICOBI": [0.171, 0.149]}}, {"atoms": "4 lifted O, bonded to 1 H of the added atoms", "rise_Å": 2.22, "Bader_charge_e": [-1.74, -1.46], "change_of_Löwdin_charge_e": 0.31, "back_bonds_an_atom": {"before": 5.0, "kept": 2.5, "broken": 2.5, "new": {"Mg": 0.5}}, "kept_back_bonds": {"to": "Mg", "length_Å": [2.098, 2.018], "ICOHP_eV": [-1.41, -1.51], "ICOBI": [0.17, 0.161]}}], "broken_back_bonds_in_the_cell": 22}, "levels_eV": {"about": "The edges are the highest filled and lowest empty levels on the mesh, from the vacuum over the top face. The whole slab's are often states of its untreated back, so the upper half's take only levels with a third or more of their weight above about the starting slab's middle, and can jump by 1 eV or more as a level crosses that share. They are a thin slab's, which may be surface states, and aren't the bulk's ionisation energy or electron affinity.", "edges": {"r²SCAN+rVV10": {"before": {"whole_slab": [-5.46, -1.36], "upper_half": [-5.46, -1.36]}, "after": {"whole_slab": [-4.46, -0.82], "upper_half": [-5.04, -0.82]}}, "HSE06": {"before": {"whole_slab": [-6.11, -1.23], "upper_half": [-6.11, -1.23]}, "after": {"whole_slab": [-5.2, -0.85], "upper_half": [-5.84, -0.85]}}}, "rise_of_the_vacuum_level_over_the_held_atoms'_potential": {"r²SCAN+rVV10": -0.88, "RPBE": -0.81, "rev-vdW-DF2": -0.87, "HSE06": -0.8}}, "other_structures": {"others_that_r²SCAN+rVV10_relaxed_to_within_0.01_to_0.2_eV_a_cell": 1}, "structure": {"about": "Relaxed in r²SCAN+rVV10, in Cartesian Å, and without its 32 deepest atoms.", "cell": [[11.866, 0.0, 0.0], [0.0, 11.866, 0.0], [0.0, 0.0, 24.0]], "added": ["H 8.88 11.18 8.84", "H 2.95 11.18 8.84", "H 5.91 3.68 8.74", "H 11.85 3.68 8.74", "F 5.91 0.21 8.36", "F 11.85 0.21 8.36", "F 8.88 2.77 8.29", "F 2.95 2.77 8.29", "H 4.42 6.71 6.59", "H 10.36 6.71 6.59", "H 7.40 6.71 6.59", "H 1.47 6.71 6.59", "F 1.46 4.24 6.20", "F 4.44 4.24 6.20", "F 10.37 4.24 6.20", "F 7.39 4.24 6.20"], "others": ["O 8.88 0.22 8.52", "O 2.95 0.22 8.52", "O 5.91 2.79 8.41", "O 11.85 2.79 8.41", "Mg 4.43 1.47 8.28", "Mg 10.37 1.47 8.28", "Mg 1.46 1.47 8.28", "Mg 7.40 1.47 8.28", "O 10.36 7.62 6.29", "O 4.43 7.62 6.29", "O 1.47 7.62 6.29", "O 7.40 7.62 6.29", "O 1.47 1.46 6.29", "O 4.43 1.46 6.29", "O 7.40 1.46 6.29", "O 10.36 1.46 6.29", "Mg 5.91 11.76 6.23", "Mg 11.85 11.76 6.23", "Mg 2.95 11.77 6.23", "Mg 8.88 11.77 6.23", "Mg 5.91 2.94 6.21", "Mg 11.85 2.94 6.21", "Mg 2.95 2.95 6.21", "Mg 8.88 2.95 6.21", "O 4.43 10.36 6.21", "O 10.36 10.36 6.21", "O 1.47 10.36 6.21", "O 7.40 10.36 6.21", "Mg 11.85 8.94 6.18", "Mg 5.91 8.94 6.18", "Mg 2.95 8.94 6.16", "Mg 8.88 8.94 6.16", "O 2.95 2.96 4.17", "O 8.88 2.96 4.17", "O 11.85 2.96 4.17", "O 5.91 2.96 4.17", "Mg 4.43 7.34 4.14", "Mg 7.40 7.34 4.14", "Mg 10.36 7.34 4.14", "Mg 1.46 7.34 4.14", "O 11.85 0.00 4.14", "O 5.91 0.00 4.14", "O 2.95 0.00 4.14", "O 8.88 0.00 4.14", "O 11.85 8.89 4.13", "O 5.91 8.89 4.13", "Mg 1.46 4.53 4.12", "Mg 4.43 4.53 4.12", "Mg 7.40 4.53 4.12", "Mg 10.36 4.53 4.12", "O 2.95 8.89 4.12", "O 8.88 8.89 4.12", "Mg 7.40 1.48 4.11", "Mg 1.46 1.48 4.11", "Mg 4.43 1.48 4.11", "Mg 10.36 1.48 4.11", "Mg 1.46 10.36 4.10", "Mg 4.43 10.36 4.10", "Mg 7.40 10.36 4.10", "Mg 10.36 10.36 4.10", "O 2.95 5.92 4.07", "O 8.88 5.92 4.07", "O 11.85 5.92 4.07", "O 5.91 5.92 4.07"]}, "run_times": ["r²SCAN+rVV10 relaxation of the starting surface in our DFT code, with other functionals' single points (96 atoms): 592 s on 16 vCPUs (AMD EPYC).", "r²SCAN+rVV10 relaxations of a gas in our DFT code, with other functionals' single points, 3 runs (2 to 3 atoms): 746 to 1,851 s each on 8 vCPUs (AMD EPYC, Intel Xeon).", "relaxations with the treatment undone, on the learned potential PET-MAD-S (1.6): 36 s on 16 vCPUs (AMD EPYC).", "HSE06 single points in our DFT code, from r²SCAN+rVV10's states, 2 runs (96 to 112 atoms): 1,001 to 4,076 s each on 32 vCPUs (AMD EPYC 9755, Intel Xeon).", "basin hopping on the learned potentials PET-MAD-XS and PET-MAD-S (1.6), 3 runs (112 atoms): 3,011 to 3,933 s each on 16 vCPUs (AMD EPYC).", "random changes to structures, with no calculation: 11 s on 4 vCPUs (Intel Xeon).", "relaxations with a learned potential, and not DFT, 2 runs (112 atoms): 1 to 24 s each on one shared H100.", "r²SCAN+rVV10 relaxations of a coverage's candidates in our DFT code, with other functionals' single points (112 atoms): 1,494 s on 16 vCPUs (Intel Xeon 6975P-C).", "r²SCAN+rVV10 relaxations of the surfaces that products leave behind, in our DFT code, with other functionals' single points (109 atoms): 783 s on 16 vCPUs (AMD EPYC)."]}